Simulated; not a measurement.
{"formula": "YSi", "space_group": "Cmcm", "property": "relaxed structure and formation energy", "method": {"name": "r²SCAN", "program": "dft", "known_error": "On alloys and other crystals with few anions or none in our tests, it missed measured formation enthalpies by 0.05 eV per atom and volumes by 1.5% on average."}, "notes": ["A learned potential took the relaxation's first steps, and DFT finished it. No distortion of lower symmetry was looked for, except any that an order of spins or orbitals brings, so the crystal may be unstable against one.", "The hull is built from a list of measured and predicted phases of these elements, in the same method. Most of those were relaxed by a learned potential and then loosely by DFT, which in a few left the potential's cell as it was.", "In our tests the cohesive energies of 22 transition metals missed by 0.4 eV per atom on average, and a compound carries its elements' errors in proportion.", "The states at the Fermi level are averaged over about 0.1 eV.", "The formation energy is relative to hcp Y (ferromagnetic in r²SCAN, unlike the real metal; the moments lower it by about 40 meV per atom) and diamond Si.", "The relaxed crystal is itself among the listed phases, one from the Materials Project."], "values": {"formation_energy_eV_per_atom": -0.9, "energy_above_hull_meV_per_atom": 0, "cohesive_energy_eV_per_atom": 5.29, "band_gap_eV": 0.0, "states_at_fermi_level_per_eV_per_atom": 0.48, "unenhanced_sommerfeld_coefficient_mJ_per_K2_per_mol_of_atoms": 1.12, "density_g_per_cm3": 4.47, "volume_Å3_per_atom": 21.73, "magnetic_order": "none", "dimensions_of_bonding": 3, "is_polar": false, "nearest_neighbours_Å": {"Si–Si": 2.5, "Y–Si": 2.96}, "neighbours": {"Y": "7 Si (4 at 2.96, 1 at 3.00 and 2 at 3.13 Å) and 6 Y (2 at 3.53 and 4 at 3.69 Å)", "Si": "2 Si at 2.50 Å (100° apart) and 7 Y (4 at 2.96, 1 at 3.00 and 2 at 3.13 Å)"}, "lowest_mixture_of_other_formulas": [{"formula": "Y11Si10", "space_group": "I4/mmm", "share_of_atoms": 0.768, "formation_energy_eV_per_atom": -0.835, "structure_is_by_analogy": true}, {"formula": "Y8Si11", "space_group": "Imm2", "share_of_atoms": 0.232, "formation_energy_eV_per_atom": -0.786, "structure_is_from": "OQMD"}], "energy_above_that_mixture_meV_per_atom": -77}, "measured": ["Measured: band gap 0 eV (metallic, no gap).", "Measured: density 4.53 g/cm³ (X-ray).", "Measured: density 4.515 g/cm³ (X-ray).", "Measured: formation enthalpy -135 kJ/mol (298 K).", "Measured: formation enthalpy -135 kJ/mol, or -0.698 eV/atom (298 K)."], "structure": {"cell": {"a": 4.287, "b": 10.561, "c": 3.84}, "sites": [["Y", "4c", 0, 0.1404, 0.25], ["Si", "4c", 0, 0.4244, 0.25]], "relaxed_in": "r²SCAN", "before_relaxation": {"source": "a calculated one from the Materials Project", "space_group": "Cmcm", "cell": {"a": 4.287, "b": 10.568, "c": 3.834}, "sites": [["Y", "4c", 0, 0.1406, 0.25], ["Si", "4c", 0, 0.4245, 0.25]]}}, "notes_on_the_results": {"notes": ["Another structure of this formula, one built by analogy with a form of TbSi, in space group Pnma, lies 1 meV per atom below the crystal, which counts as a tie, and has nearly the same volume.", "No lower state came from starting with parallel or opposed spins."]}, "run_times": {"relaxation_and_ground_state": ["r²SCAN single point, 10 runs: from 3 s (4 atoms, 420 k-points, light settings) to 21 s (4 atoms, 420 k-points, spin-polarised, light settings) on 4 vCPUs (AMD EPYC), summing to 1.7 min.", "r²SCAN single point, 2 runs (8 atoms, spin-polarised, light settings): 14 s (192 k-points) and 28 s (256 k-points) on 16 vCPUs (AMD EPYC).", "r²SCAN relaxation (4 atoms, 448 k-points, 6 steps): 19 s on 4 vCPUs (AMD EPYC).", "r²SCAN relaxation (4 atoms, 2,496 k-points, 6 steps): 37 s on 16 vCPUs (AMD EPYC).", "r²SCAN single point with band energies (4 atoms, 480 k-points, bands at 401 k-points): 10 s on 4 vCPUs (AMD EPYC).", "Together these used 30 vCPU-minutes."]}}